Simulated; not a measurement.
{"series": "on 4H-SiC(0001), with one H on each top Si atom: HfL₄ binds at Si–H and loses L as HL", "what_changes": "the ligand L", "about": "These values are gathered from the members' own records, and the series may have further members that aren't given here. A pair of members is compared in the methods that have both. The methods disagree on it if two put it in opposite orders, each by more than any stated margin, and it's otherwise too close to tell if one is within that margin. Signs are counted likewise. A percentage is null where the mean size is within the margin. Agreement between methods doesn't show that they're right.", "quantities": [{"quantity": "the adsorption energy, in eV", "methods_and_checks": ["Plane-wave PAW DFT on slabs in the DFT code, with no zero-point terms. A learned potential proposed the structures, r²SCAN+rVV10 converged them, and any other method is a single point on those. This sort of step hasn't been checked against measurements. Where 17 of our saddles' energies from the gas were set against experiments, mostly for small molecules on silicon and metals, r²SCAN+rVV10 was off by 0.38 eV on average (70% of their mean size), and too low in 16. On the same structures the error was 0.30 eV (55%) in rev-vdW-DF2, 0.28 eV (51%) in RPBE. RPBE has no dispersion term, so can put a state that dispersion binds, as it does a large adsorbed molecule, far too high. The methods' agreement is therefore also counted without it."], "members": [{"member": "Cl", "r²SCAN+rVV10": -0.32, "HSE06-D3(BJ)": -0.53, "rev-vdW-DF2": -0.31, "RPBE": 0.17, "ωB97M-V": -0.4}, {"member": "NMe₂", "r²SCAN+rVV10": -0.59, "HSE06-D3(BJ)": -0.8, "rev-vdW-DF2": -0.56, "RPBE": 0.51, "ωB97M-V": -0.75}], "agreement": {"margin": 0.03, "all methods but RPBE": {"on_each_member's_sign": {"agree": 2, "disagree": 0}, "on_each_pair's_order": {"agree": 1, "disagree": 0}}, "all methods": {"on_each_member's_sign": {"agree": 0, "disagree": 2}, "on_each_pair's_order": {"agree": 0, "disagree": 1}}, "HSE06-D3(BJ) against r²SCAN+rVV10": {"on_each_member's_sign": {"agree": 2, "disagree": 0}, "on_each_pair's_order": {"agree": 1, "disagree": 0}, "mean_difference": -0.21, "mean_absolute_difference_as_percent_of_the_mean_size": 46.2, "mean_absolute_difference_in_changes_between_members_as_percent_of_their_mean_size": 0.0}, "rev-vdW-DF2 against r²SCAN+rVV10": {"on_each_member's_sign": {"agree": 2, "disagree": 0}, "on_each_pair's_order": {"agree": 1, "disagree": 0}, "mean_difference": 0.02, "mean_absolute_difference_as_percent_of_the_mean_size": 4.4, "mean_absolute_difference_in_changes_between_members_as_percent_of_their_mean_size": 7.4}, "ωB97M-V against r²SCAN+rVV10": {"on_each_member's_sign": {"agree": 2, "disagree": 0}, "on_each_pair's_order": {"agree": 1, "disagree": 0}, "mean_difference": -0.12, "mean_absolute_difference_as_percent_of_the_mean_size": 26.4, "mean_absolute_difference_in_changes_between_members_as_percent_of_their_mean_size": 29.6}, "RPBE against r²SCAN+rVV10": {"on_each_member's_sign": {"agree": 0, "disagree": 2}, "on_each_pair's_order": {"agree": 0, "disagree": 1}, "mean_difference": 0.795, "mean_absolute_difference_as_percent_of_the_mean_size": 174.7, "mean_absolute_difference_in_changes_between_members_as_percent_of_their_mean_size": 225.9}}}, {"quantity": "the reaction energy, in eV", "methods_and_checks": ["Plane-wave PAW DFT on slabs in the DFT code, with no zero-point terms. A learned potential proposed the structures, r²SCAN+rVV10 converged them, and any other method is a single point on those. This sort of step hasn't been checked against measurements. Where 17 of our saddles' energies from the gas were set against experiments, mostly for small molecules on silicon and metals, r²SCAN+rVV10 was off by 0.38 eV on average (70% of their mean size), and too low in 16. On the same structures the error was 0.30 eV (55%) in rev-vdW-DF2, 0.28 eV (51%) in RPBE. RPBE has no dispersion term, so can put a state that dispersion binds, as it does a large adsorbed molecule, far too high. The methods' agreement is therefore also counted without it."], "members": [{"member": "Cl", "r²SCAN+rVV10": 2.22, "HSE06-D3(BJ)": 1.78, "rev-vdW-DF2": 2.11, "RPBE": 2.68, "ωB97M-V": 2.09}, {"member": "NMe₂", "r²SCAN+rVV10": 0.38, "HSE06-D3(BJ)": -0.05, "rev-vdW-DF2": 0.35, "RPBE": 1.42, "ωB97M-V": 0.16}], "agreement": {"margin": 0.03, "all methods but RPBE": {"on_each_member's_sign": {"agree": 1, "disagree": 1}, "on_each_pair's_order": {"agree": 1, "disagree": 0}}, "all methods": {"on_each_member's_sign": {"agree": 1, "disagree": 1}, "on_each_pair's_order": {"agree": 1, "disagree": 0}}, "HSE06-D3(BJ) against r²SCAN+rVV10": {"on_each_member's_sign": {"agree": 1, "disagree": 1}, "on_each_pair's_order": {"agree": 1, "disagree": 0}, "mean_difference": -0.435, "mean_absolute_difference_as_percent_of_the_mean_size": 33.5, "mean_absolute_difference_in_changes_between_members_as_percent_of_their_mean_size": 0.5}, "rev-vdW-DF2 against r²SCAN+rVV10": {"on_each_member's_sign": {"agree": 2, "disagree": 0}, "on_each_pair's_order": {"agree": 1, "disagree": 0}, "mean_difference": -0.07, "mean_absolute_difference_as_percent_of_the_mean_size": 5.4, "mean_absolute_difference_in_changes_between_members_as_percent_of_their_mean_size": 4.3}, "ωB97M-V against r²SCAN+rVV10": {"on_each_member's_sign": {"agree": 2, "disagree": 0}, "on_each_pair's_order": {"agree": 1, "disagree": 0}, "mean_difference": -0.175, "mean_absolute_difference_as_percent_of_the_mean_size": 13.5, "mean_absolute_difference_in_changes_between_members_as_percent_of_their_mean_size": 4.9}, "RPBE against r²SCAN+rVV10": {"on_each_member's_sign": {"agree": 2, "disagree": 0}, "on_each_pair's_order": {"agree": 1, "disagree": 0}, "mean_difference": 0.75, "mean_absolute_difference_as_percent_of_the_mean_size": 57.7, "mean_absolute_difference_in_changes_between_members_as_percent_of_their_mean_size": 31.5}}}]}